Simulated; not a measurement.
{"formula": "ScInTe3", "space_group": "Cmc2_1", "property": "shifts of the vibrations at Γ with pressure", "method": {"name": "harmonic modes at Γ, from force constants by displacements in r²SCAN+rVV10, in cells with 2% less and more volume, with the shape and atoms relaxed", "program": "The DFT code, with our own scripts for the modes and their slopes", "known_error": "In our tests on 14 insulators without moments, half of 62 measured slopes, all under 10 cm⁻¹ per GPa, were met within 0.4, and nine in ten within 1.1."}, "notes": ["A Grüneisen parameter is −d ln ν/d ln V, and a slope is that times the frequency over the bulk modulus, both at zero pressure and 0 K.", "Under 50 cm⁻¹ neither a Grüneisen parameter nor a slope counts as a value, since a small error in the forces can change them much.", "In our tests, two codes' Grüneisen parameters differed by up to 0.15 for lines above 170 cm⁻¹, and mostly by up to 0.4 for those from 90 to 150, and none under 90 was compared. For a line near 90 cm⁻¹ that pressure softens fast, they were −5.9 and −4.4.", "Polar modes are taken at their transverse frequencies.", "The values leave out spin–orbit coupling.", "The remaining notes are on the crystal's structure and ground state.", "Without spin–orbit coupling, a narrow gap in r²SCAN+rVV10 of a compound of Sb, Te, Hg or Tl can be too wide as well as too narrow.", "With spin–orbit coupling a gap in r²SCAN+rVV10 is usually too narrow, so it needn't be nearer the real one than the gap without."], "structure": {"cell": {"a": 4.281, "b": 21.829, "c": 7.065}, "sites": [["Sc", "4a", 0, 0.1675, 0], ["In", "4a", 0, 0.3809, 0.0804], ["Te", "4a", 0, 0.0582, 0.7542], ["Te", "4a", 0, 0.2683, 0.2816], ["Te", "4a", 0, 0.3964, 0.695]], "relaxed_in": "r²SCAN+rVV10", "starting_structure": "a calculated one from the Alexandria database"}, "values": {"highest_mode_slope_cm-1_per_GPa": 7.1, "highest_mode_gruneisen_parameter": 0.75, "least_gruneisen_parameter_of_modes_from_50_cm-1": 0.3, "modes": [{"frequency_cm-1": 33, "symmetry": "A2", "allowed_in": "Raman", "gruneisen_parameter": null, "slope_cm-1_per_GPa": null, "kinetic_energy_and_motion": "Te 55%, In 43%"}, {"frequency_cm-1": 37, "symmetry": "A1", "allowed_in": "Raman and infrared", "gruneisen_parameter": null, "slope_cm-1_per_GPa": null, "kinetic_energy_and_motion": "Te 58%, In 42%"}, {"frequency_cm-1": 37, "symmetry": "B2", "allowed_in": "Raman and infrared", "gruneisen_parameter": null, "slope_cm-1_per_GPa": null, "kinetic_energy_and_motion": "Te 67%, In 30%"}, {"frequency_cm-1": 47, "symmetry": "B1", "allowed_in": "Raman and infrared", "gruneisen_parameter": null, "slope_cm-1_per_GPa": null, "kinetic_energy_and_motion": "Te 62%, In 31%"}, {"frequency_cm-1": 48, "symmetry": "A2", "allowed_in": "Raman", "gruneisen_parameter": null, "slope_cm-1_per_GPa": null, "kinetic_energy_and_motion": "Te 77%"}, {"frequency_cm-1": 56, "symmetry": "B2", "allowed_in": "Raman and infrared", "gruneisen_parameter": 0.4, "slope_cm-1_per_GPa": 0.8, "kinetic_energy_and_motion": "Te 63%, In 28%"}, {"frequency_cm-1": 61, "symmetry": "A1", "allowed_in": "Raman and infrared", "gruneisen_parameter": 0.9, "slope_cm-1_per_GPa": 2.3, "kinetic_energy_and_motion": "Te 86%"}, {"frequency_cm-1": 78, "symmetry": "A1", "allowed_in": "Raman and infrared", "gruneisen_parameter": 1.4, "slope_cm-1_per_GPa": 4.4, "kinetic_energy_and_motion": "Te 82%"}, {"frequency_cm-1": 81, "symmetry": "B2", "allowed_in": "Raman and infrared", "gruneisen_parameter": 1.4, "slope_cm-1_per_GPa": 4.5, "kinetic_energy_and_motion": "Te 95%"}, {"frequency_cm-1": 86, "symmetry": "A2", "allowed_in": "Raman", "gruneisen_parameter": 0.9, "slope_cm-1_per_GPa": 3.1, "kinetic_energy_and_motion": "Te 99%"}, {"frequency_cm-1": 86, "symmetry": "B1", "allowed_in": "Raman and infrared", "gruneisen_parameter": 0.8, "slope_cm-1_per_GPa": 2.9, "kinetic_energy_and_motion": "Te 99%"}, {"frequency_cm-1": 101, "symmetry": "A1", "allowed_in": "Raman and infrared", "gruneisen_parameter": 0.8, "slope_cm-1_per_GPa": 3.3, "kinetic_energy_and_motion": "Te 81%"}, {"frequency_cm-1": 119, "symmetry": "A1", "allowed_in": "Raman and infrared", "gruneisen_parameter": 0.3, "slope_cm-1_per_GPa": 1.2, "kinetic_energy_and_motion": "Te 88%"}, {"frequency_cm-1": 122, "symmetry": "B2", "allowed_in": "Raman and infrared", "gruneisen_parameter": 0.5, "slope_cm-1_per_GPa": 2.4, "kinetic_energy_and_motion": "Te 86%"}, {"frequency_cm-1": 127, "symmetry": "B2", "allowed_in": "Raman and infrared", "gruneisen_parameter": 0.6, "slope_cm-1_per_GPa": 3.1, "kinetic_energy_and_motion": "Te 95%"}, {"frequency_cm-1": 154, "symmetry": "B2", "allowed_in": "Raman and infrared", "gruneisen_parameter": 0.6, "slope_cm-1_per_GPa": 3.8, "kinetic_energy_and_motion": "Te 47%, In 45%; stretches In–Te"}, {"frequency_cm-1": 154, "symmetry": "A1", "allowed_in": "Raman and infrared", "gruneisen_parameter": 0.6, "slope_cm-1_per_GPa": 3.8, "kinetic_energy_and_motion": "Te 49%, In 40%; stretches In–Te"}, {"frequency_cm-1": 154, "symmetry": "B1", "allowed_in": "Raman and infrared", "gruneisen_parameter": 0.4, "slope_cm-1_per_GPa": 2.6, "kinetic_energy_and_motion": "Te 52%, In 48%; stretches In–Te"}, {"frequency_cm-1": 154, "symmetry": "A2", "allowed_in": "Raman", "gruneisen_parameter": 0.4, "slope_cm-1_per_GPa": 2.6, "kinetic_energy_and_motion": "Te 52%, In 48%; stretches In–Te"}, {"frequency_cm-1": 174, "symmetry": "A2", "allowed_in": "Raman", "gruneisen_parameter": 1.0, "slope_cm-1_per_GPa": 7.0, "kinetic_energy_and_motion": "Sc 83%, Te 17%; stretches Sc–Te"}, {"frequency_cm-1": 175, "symmetry": "B1", "allowed_in": "Raman and infrared", "gruneisen_parameter": 0.91, "slope_cm-1_per_GPa": 6.4, "kinetic_energy_and_motion": "Sc 84%, Te 16%; stretches Sc–Te"}, {"frequency_cm-1": 177, "symmetry": "A1", "allowed_in": "Raman and infrared", "gruneisen_parameter": 0.84, "slope_cm-1_per_GPa": 6.0, "kinetic_energy_and_motion": "Te 38%, Sc 36%, In 26%; stretches Sc–Te and In–Te"}, {"frequency_cm-1": 184, "symmetry": "B2", "allowed_in": "Raman and infrared", "gruneisen_parameter": 0.61, "slope_cm-1_per_GPa": 4.5, "kinetic_energy_and_motion": "Te 47%, In 41%; stretches In–Te"}, {"frequency_cm-1": 197, "symmetry": "A1", "allowed_in": "Raman and infrared", "gruneisen_parameter": 0.76, "slope_cm-1_per_GPa": 6.0, "kinetic_energy_and_motion": "In 36%, Te 32%, Sc 32%; stretches Sc–Te and In–Te"}, {"frequency_cm-1": 213, "symmetry": "B2", "allowed_in": "Raman and infrared", "gruneisen_parameter": 0.74, "slope_cm-1_per_GPa": 6.4, "kinetic_energy_and_motion": "Sc 73%, In 15%; stretches Sc–Te"}, {"frequency_cm-1": 225, "symmetry": "B2", "allowed_in": "Raman and infrared", "gruneisen_parameter": 0.68, "slope_cm-1_per_GPa": 6.1, "kinetic_energy_and_motion": "Sc 78%, Te 16%; stretches Sc–Te"}, {"frequency_cm-1": 234, "symmetry": "A1", "allowed_in": "Raman and infrared", "gruneisen_parameter": 0.75, "slope_cm-1_per_GPa": 7.1, "kinetic_energy_and_motion": "Sc 80%; stretches Sc–Te"}], "bulk_modulus_GPa": 25, "percent_change_of_axes_for_1_percent_of_volume": {"a": 0.2, "b": 0.59, "c": 0.21}}, "ground_state": {"method": "r²SCAN+rVV10", "program": "dft", "energy_above_hull_meV_per_atom": 18, "magnetic_order": "none"}, "notes_on_the_results": {"notes": ["A separate calculation of its harmonic spectrum, by frozen waves, found no imaginary mode at its own wavevectors."]}, "run_times": {"this_property": ["r²SCAN+rVV10 relaxation in a fixed cell, 4 runs (10 atoms, 120 k-points): from 38 s (2 steps) to 2.8 min (5 steps) on 4 vCPUs (Intel Xeon), summing to 6.5 min.", "r²SCAN+rVV10 relaxation in a fixed cell, 4 runs (10 atoms, 120 k-points): from 19 s (3 steps) to 41 s (4 steps) on 16 vCPUs (Intel Xeon), summing to 2.0 min.", "r²SCAN+rVV10 finite-difference Γ-point phonons with their ground state, 4 runs (10 atoms): from 2.2 min (60 k-points) to 8.6 min (288 k-points) on 16 vCPUs, summing to 23 min.", "Together these used 7.1 vCPU-hours."]}}